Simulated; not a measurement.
{"formula": "Zr6RhIn2", "space_group": "P-62m", "property": "orbital make-up of the electronic states", "method": {"name": "r²SCAN, with Löwdin's projections of the states", "program": "our DFT code", "known_error": "In our tests on 61 crystals, our DFT code and VASP agreed within 0.05 eV on a centre and 1 point on a share nine times in ten, but another choice of orbitals often changes a share by 10 to 60% of itself, and typically moves a centre by 0.1 eV, or by 0.3 for an early metal's d and 0.7 for a metal's p."}, "notes": ["Our DFT code projects the states on free atoms' orbitals, made orthogonal by Löwdin's method, and our own script averages over energy, so counts and shares are approximate.", "A shell's centre is the mean energy of the middle 80% of its filled states, over all its element's atoms, and its marks are the means around their 10% and 90% points. Its count includes its share of the bonds, so a formally empty shell has one too.", "Energies are from the Fermi level, and states are counted down to −12 eV, or −17 for Zr 4d, In 5s and In 5p. A shell may have gaps between its marks, so its centre is a mean and needn't be a level. Weight in a distant band can pull a mark far out, and the centre too.", "Densities of states are of both spins, and are converged to about 5%, except beside narrow peaks and in dips. Those at the Fermi level are averaged over about 0.1 eV, so beside a steep edge they take in its tail.", "The rest of the states lies in shells that aren't named, such as most elements' outer s, or in no orbital, as between the atoms. Most metals' empty p shells aren't projected on, so their neighbours' counts and shares take in part of that weight.", "These states are calculated without spin–orbit coupling, which would split In 5p."], "caution": "The crystal's structure or ground state is in some doubt; see the notes after the results.", "values": {"filled_shells": {"Zr 4d": {"electrons_per_atom": 3.0, "centre_eV": -1.49, "lower_mark_eV": -3.9, "upper_mark_eV": -0.3}, "Rh 4d": {"electrons_per_atom": 8.2, "centre_eV": -3.33, "lower_mark_eV": -3.9, "upper_mark_eV": -2.0}, "In 5s": {"electrons_per_atom": 1.2, "centre_eV": -5.87, "lower_mark_eV": -7.2, "upper_mark_eV": -2.7}, "In 5p": {"electrons_per_atom": 2.5, "centre_eV": -2.08, "lower_mark_eV": -4.6, "upper_mark_eV": -0.5}}, "states_at_the_fermi_level_per_eV_per_atom": 1.0, "mean_states_per_eV_per_atom_in_ranges_from_the_fermi_level": {"−1.5 to 0 eV": 1.09, "−0.3 to 0 eV": 0.99, "0 to 0.3 eV": 0.95, "0 to 1.5 eV": 0.8}, "shares_at_the_fermi_level_percent": {"Zr 4d": 78, "In 5p": 7, "Rh 4d": 3, "In 5s": 1, "the rest": 12}, "states_at_the_fermi_level_per_eV_per_atom_of_its_element": {"Zr 4d": 1.17, "Rh 4d": 0.29, "In 5s": 0.024, "In 5p": 0.31}}, "structure": {"cell": {"a": 8.182, "c": 3.419}, "sites": [["Zr", "3f", 0.3954, 0, 0], ["Zr", "3g", 0.7484, 0, 0.5], ["Rh", "1a", 0, 0, 0], ["In", "2d", "1/3", "2/3", 0.5]], "relaxed_in": "r²SCAN", "starting_structure": "a calculated one from the Alexandria database"}, "ground_state": {"method": "r²SCAN", "program": "our DFT code", "energy_above_hull_meV_per_atom": 19, "magnetic_order": "ferromagnetic", "kind_of_order_is_decided_in_this_method": false}, "notes_on_the_results": {"notes": ["Within 1.5 eV of the Fermi level the density of states, per eV and atom and averaged over about 0.1 eV, is highest (1.42) at −0.40 eV. It stays above half of that from −1.58 to +0.42 eV, which reaches beyond those 1.5 eV. Within 1.5 eV of the Fermi level it is lowest (0.69) at +0.80 eV.", "The remaining notes are on the crystal's structure and ground state.", "The magnetic order is undecided, since the lowest states are too close to rank with confidence. DFT often gives a metal weak moments that the real one lacks, so this one's may not be real."]}, "run_times": {"this_property": ["Our DFT code, r²SCAN single point with density of states, 2 runs (9 atoms, 1,900-point k-mesh for the density of states, spin-polarised): 65 s (250 k-points) and 1.7 min (1,024 k-points) on 16 vCPUs (AMD EPYC)."]}}